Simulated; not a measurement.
{"formula": "Zn3BeS4", "space_group": "I-42m", "property": "Seebeck coefficient against doping and temperature", "of": {"carriers": "electrons"}, "method": {"name": "Boltzmann equation at a constant relaxation time, on HSE06's bands with spin–orbit coupling, as our own script fitted them to its levels and r²SCAN's", "program": "The DFT code and BoltzTraP2 26.3.1"}, "notes": ["BoltzTraP2 interpolated the bands from 178 k-points that symmetry leaves distinct, and misses further points near the edges by about 2 meV.", "Each mass is that of one parabolic band with as many electrons and the same conductivity or Seebeck coefficient.", "The values without an axis are for grains of all orientations side by side.", "While one sign of carrier conducts, the coefficient depends on how the relaxation time changes with energy, and not on its length. The second set of values has scattering in proportion to the density of states, which in doped crystals missed measurements by more, nearly always falling short, and sometimes had the wrong sign.", "Doping only moves the Fermi level in the static crystal's bands, which is crude at 10²¹ per cm³. Phonon drag and polarons are left out, and whether the crystal can be so doped or so heated isn't calculated.", "The remaining notes are on the crystal's structure and ground state.", "The gap in r²SCAN is typically 20 to 30% too narrow, by our tests."], "caution": "Some of these results are doubtful; see the notes after them.", "values": {"net_doping_per_cm3": [1e+18, 1e+19, 1e+20, 1e+21], "seebeck_coefficient_microvolt_per_K": {"300 K": [-311, -134, -49, null], "600 K": [-408, -220, -107, null], "900 K": [-491, -301, -165, null]}, "seebeck_coefficient_with_scattering_by_density_of_states_microvolt_per_K": {"300 K": [-261, -95, 14, null], "600 K": [-346, -158, -7, null], "900 K": [-399, -206, -40, null]}, "seebeck_coefficient_by_axis_microvolt_per_K": {"a": {"300 K": [-311, -134, -52, null], "600 K": [-409, -222, -108, null], "900 K": [-492, -302, -165, null]}, "c": {"300 K": [-310, -133, -44, null], "600 K": [-406, -218, -105, null], "900 K": [-489, -299, -166, null]}}, "conductivity_over_relaxation_time_1e18_per_ohm_m_s": {"300 K": [0.11, 1.1, 9.1, null], "600 K": [0.11, 1.0, 8.6, null], "900 K": [0.096, 0.94, 8.0, null]}, "conductivity_over_relaxation_time_by_axis_1e18_per_ohm_m_s": {"a": {"300 K": [0.12, 1.1, 9.6, null], "600 K": [0.11, 1.1, 9.1, null], "900 K": [0.099, 0.97, 8.4, null]}, "c": {"300 K": [0.11, 1.0, 8.1, null], "600 K": [0.1, 0.97, 7.7, null], "900 K": [0.089, 0.87, 7.3, null]}}, "fermi_level_above_the_conduction_band_bottom_eV": {"300 K": [-0.02, 0.06, 0.28, null], "600 K": [-0.11, 0.02, 0.25, null], "900 K": [-0.23, -0.04, 0.21, null]}, "conductivity_mass_in_electron_masses": {"300 K": [0.25, 0.25, 0.31, null], "600 K": [0.26, 0.27, 0.33, null], "900 K": [0.29, 0.3, 0.35, null]}, "seebeck_mass_in_electron_masses": {"300 K": [0.24, 0.24, 0.36, null], "600 K": [0.26, 0.27, 0.42, null], "900 K": [0.33, 0.34, 0.51, null]}, "highest_power_factor_over_relaxation_time_1e10_W_per_m_K2_s": {"300 K": 6.5, "600 K": 23, "900 K": 45}, "doping_at_that_power_factor_per_cm3": {"300 K": 6e+20, "600 K": 7e+20, "900 K": 7e+20}, "seebeck_coefficient_at_that_power_factor_microvolt_per_K": {"300 K": -41, "600 K": -75, "900 K": -102}, "with_a_coefficient_of_at_least_100_microvolt_per_K": {"highest_power_factor_over_relaxation_time_1e10_W_per_m_K2_s": {"300 K": 2.0, "600 K": 14}, "doping_at_that_power_factor_per_cm3": {"300 K": 1e+19, "600 K": 2e+20}, "seebeck_coefficient_at_that_power_factor_microvolt_per_K": {"300 K": -131, "600 K": -100}}, "gap_of_these_bands_eV": 3.97}, "structure": {"cell": {"a": 5.262, "c": 10.485}, "sites": [["Zn", "2a", 0, 0, 0], ["Zn", "4d", 0, 0.5, 0.25], ["Be", "2b", 0, 0, 0.5], ["S", "8i", 0.2329, 0.2329, 0.382]], "relaxed_in": "r²SCAN", "starting_structure": "a calculated one from the Alexandria database"}, "ground_state": {"method": "r²SCAN", "program": "dft", "energy_above_hull_meV_per_atom": 12, "magnetic_order": "none"}, "notes_on_the_results": {"notes": ["The bands are r²SCAN's, corrected by a fit to HSE06's own levels at 56 k-points. Near the edges the fit misses a point that is left out of it by about 2 meV, on average.", "The bands have a gap of 3.97 eV, against a gap of 3.35 eV in r²SCAN with spin–orbit coupling.", "Within 0.3 eV of their bottom, the conduction bands have minima at Γ (one valley) and at Γ (one valley, 0.27 eV higher).", "A null Seebeck coefficient at one doping is where the Fermi level would lie over 0.5 eV beyond the gap, which wasn't calculated.", "The highest power factor is sought among the dopings of 10¹⁷ to 10²¹ per cm³ that give the coefficient the carriers' own sign, and leave the Fermi level within 0.5 eV of the gap. At 300, 600 and 900 K it is still rising at one of those limits. At 300 and 600 K its coefficient is under 100 μV/K in size, so the carriers' own conduction of heat would leave a poor thermoelectric."], "on_the_method": {"known_error": "In our only tests with gaps over 1 eV in r²SCAN, on three oxides and TiCoSb, whose gaps reach 2.2 eV, it fell short of all 14 measured coefficients, typically by a third."}}, "run_times": {"this_property": ["r²SCAN+SOC single point with band energies, 3 runs (8 atoms, 75 k-points): from 9 s (bands at 30 k-points) to 38 s (bands at 93 k-points) on 16 vCPUs, summing to 84 s.", "r²SCAN+SOC single point with band energies (8 atoms, 75 k-points, bands at 8 k-points): 15 s on 4 vCPUs (AMD EPYC).", "Gaussian-process model of a hybrid's correction to the bands, 3 runs: 1 to 2 s each on 4 vCPUs (AMD EPYC), summing to 5 s.", "HSE06+SOC single point with band energies, 2 runs (8 atoms, 32 k-points, light settings): 1.7 min (bands at 20 k-points) and 2.7 min (bands at 28 k-points) on 16 vCPUs (AMD EPYC).", "BoltzTraP2, band interpolation and Boltzmann transport (8 atoms, 16 bands, 178 irreducible k-points): 8 s on 4 vCPUs (AMD EPYC).", "BoltzTraP2, band interpolation and search for valleys (8 atoms, 16 bands, 178 irreducible k-points): 5 s on 4 vCPUs (AMD EPYC).", "Together these used 95 vCPU-minutes."]}}